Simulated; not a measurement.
{"property": "formation energy and charge levels of a defect in a 2D semiconductor or insulator", "host": "monolayer WSe₂ (2H)", "formula": "WSe2", "defect": "Sb on a site of W beside O on a site of Se", "symbol": "Sb_W–O_Se", "series": ["Atoms on a site of W, beside O on a site of Se, in monolayer WSe₂, with what is put in changing", "Monolayers with Sb on the site of a cation beside O on the site of an anion, with the host changing"], "method": "Plane-wave PAW DFT in our DFT code, on a free-standing monolayer that repeats only in its plane, with no symmetry and no vibrations. r²SCAN+rVV10 made 68 rough relaxations in a cell of 48 sites at one k-point, from different sites, remade bonds, random moves and net spins, and from the lowest neutral shapes among 120 relaxations in a learned potential. The search had no starts from the learned potential PET-MAD. In 3,051 other cases its starts gave a neutral form over 0.1 eV (4% of a typical gap) below the other first starts' in 1.0%, and such a form of another defect in 2.4%. That test covered only neutral states. r²SCAN+rVV10 relaxed the lowest few at each charge in the main cell of 108 sites at Γ, and HSE06, which has no dispersion here, relaxed the lowest few of those, and each charge's shape at the next. r²SCAN+rVV10 also tried HSE06's lowest. rev-vdW-DF2 relaxed only r²SCAN+rVV10's lowest, or failing that HSE06's. Each of these three functionals has its own lattice, which is held. Forces were brought under 0.025 eV/Å. The charges from −2 to +2 were tried. The screened hybrid is a single point on HSE06's structure. It is r²SCAN with a share of exact exchange that follows the sheet's calculated screening, from 6% at short range to 100% at long range. Spin–orbit coupling is only in the values that name it, which are single points with any moment along the normal. Each listed charge's lowest state in the main cell was tested by our DFT code's search for lower electronic states. A charged cell is corrected to a lone defect by our own form of the dielectric-slab correction (after Komsa and others, Phys. Rev. X 4, 031044), with r²SCAN+rVV10's static polarisabilities and the far atoms' potentials.", "lab_check_and_known_error": "This kind missed its lab check for levels, sites and ionisation energies, and passed it for the type of doping. The levels were measured by tunnelling in Mo and W dichalcogenides on substrates, while these sheets are free, and are themselves uncertain by 0.1 to 0.35 eV. With spin–orbit shifts added, HSE06's one-electron levels missed 21 measured depths by 0.30 eV on average (14% of the gap, against a mark of 10%), mostly by being shallower, and ordered 87% of clearly different pairs rightly. Its charge transition levels missed 12 by 0.29 eV (15%), the screened hybrid's by 0.27 (14%), and both ordered only 55% rightly. HSE06 had the measured type of doping in 24 of 26 cases, and the site, shape or spin in 10 of 14, some of them measured on thicker crystals, and two hosts' ionisation energies missed by 3% on average. Before doubtful measurements were set aside those were 25 of 29, 10 of 15 and, for three hosts, 6%. No formation energy was checked against a measurement. In r²SCAN+rVV10, and mostly in Mo and W dichalcogenides, a cell about twice as large moved formation energies and levels by 0.02 eV on average (under 1% of the mean energy or gap), though a shallow carrier's can move by 0.2. In that functional VASP repeated 49 formation energies to 0.02 eV on average (0.7% of their mean size), and 99 levels to under 0.01 eV (0.3% of the gap). In 59 cases from across this kind, a search with three times the starts found an HSE06 state that was over 0.1 eV lower (4% of a typical gap) at 10 of 195 charges, by up to 0.85 eV, though at none in a Mo or W dichalcogenide.", "definitions": "A defect counts as named while its guests stay near their sites and no other atom leaves its own by most of a bond. Other defects of the same atoms, such as swaps, weren't searched in full. Charge transition levels are thermodynamic, between the lowest shapes and spins found at each charge, and include the weakly screened energy of charging a sheet in vacuum. Of the band gaps, only the screened hybrid's and G₀W₀'s have that energy too, so a level just beyond another method's edge (a negative depth) can be inside a free sheet's gap. The screened hybrid's depths can be a few tenths of an eV too large, as its gap is mostly wider than G₀W₀'s and lacks spin–orbit coupling. A substrate or a dielectric would narrow the gap, and make donors and acceptors shallower. A carrier spreads over the cell if its mean weight on the outer half of the atoms is over 60% of that on all. A charge that is only such a carrier isn't counted, and a method that doesn't hold a charge has no value for its levels. A defect that is positive at mid-gap acts as a donor, and one that is negative as an acceptor, while a neutral one may still be a deep trap. There two charges are given where a level lies within 0.1 eV, and a neutral defect's spread carrier counts as given up. The screening length is 2π times the in-plane polarisability. One-electron levels are Kohn–Sham eigenvalues above that method's valence band, aligned by the far atoms with no charge correction. They're among the ten bands on either side of the last filled one, less those that spread over the cell. Without spin or spin–orbit coupling each holds two electrons. HSE06's solid reservoirs have r²SCAN+rVV10's cells, which are scaled to its own minimum unless they hold layers, chains or molecules. In a limit that is rich in one of the host's elements, the monolayer sets the other's, and no further compound is considered. A method in which the monolayer is unstable against its elements has no such limits. Heights count from the bent sheet, and nearest atoms are in Å from the defect's middle, with z along the normal. Moments are Hirshfeld's. A small v is a vacancy.", "notes": ["Sb_W–O_Se(+1) has another spin within 0.05 eV in HSE06, so its spin is undecided.", "In r²SCAN+rVV10 the level to the charge +2 lies well inside the valence band, and isn't listed.", "In HSE06 the charge +1 is stable over less than 0.15 eV, which is within the method's error.", "In the screened hybrid the charge -2 is stable over less than 0.15 eV, which is within the method's error."], "host_values": {"lattice_constants_Å": {"HSE06": [3.287], "r²SCAN+rVV10": [3.299], "rev-vdW-DF2": [3.304]}, "bonds_in_HSE06_Å": {"W–Se": [2.52]}, "band_gap_eV": {"HSE06": 2.08, "screened hybrid": 2.58, "r²SCAN+rVV10": 1.7, "rev-vdW-DF2": 1.6, "r²SCAN+rVV10 with spin–orbit coupling": 1.41, "G₀W₀ from r²SCAN, on HSE06's structure": 2.35}, "valence_band_from_the_vacuum_eV": {"HSE06": -5.47, "screened hybrid": -5.77, "r²SCAN+rVV10": -5.34, "rev-vdW-DF2": -5.31, "r²SCAN+rVV10 with spin–orbit coupling": -5.09}, "static_screening_length_in_r²SCAN+rVV10_Å": 44.1, "formation_energy_eV_per_formula_unit": {"HSE06": -1.94, "r²SCAN+rVV10": -1.62, "rev-vdW-DF2": -1.48}}, "formation_energy_when_neutral_eV": {"from solid Sb (R-3m), O₂ gas, bcc W and solid Se (P3_121)": {"HSE06": 3.31, "r²SCAN+rVV10": 2.57, "rev-vdW-DF2": 2.32}, "on the two limits": "They are lower bounds, since a guest's own compounds with the host's elements may form first, which can raise them by several eV.", "W-rich, with Sb from solid Sb (R-3m) and O from O₂ gas": {"HSE06": 2.34, "r²SCAN+rVV10": 1.76, "rev-vdW-DF2": 1.58}, "Se-rich, with Sb from solid Sb (R-3m) and O from O₂ gas": {"HSE06": 1.37, "r²SCAN+rVV10": 0.95, "rev-vdW-DF2": 0.84}}, "energy_to_part_it_into_its_two_neutral_defects_eV": {"HSE06": 0.35, "r²SCAN+rVV10": 0.31, "rev-vdW-DF2": 0.32}, "charge_with_the_Fermi_level_at_mid_gap": {"HSE06": "0 or -1", "screened hybrid": "0 or -1", "r²SCAN+rVV10": "0 or -1", "rev-vdW-DF2": "0 or -1"}, "charges_stable_within_the_gap": {"HSE06": [1, 0, -1], "screened hybrid": [1, 0, -1, -2]}, "charge_transition_levels": [{"transition": "(+1/0)", "from_the_vacuum_eV": {"HSE06": -5.41, "screened hybrid": -5.42, "r²SCAN+rVV10": -5.39, "rev-vdW-DF2": -5.38, "r²SCAN+rVV10 with spin–orbit coupling": -5.28}, "above_the_valence_band_eV": {"HSE06": 0.07, "screened hybrid": 0.35, "r²SCAN+rVV10": -0.04, "rev-vdW-DF2": -0.07, "r²SCAN+rVV10 with spin–orbit coupling": -0.19}, "below_the_conduction_band_eV": {"HSE06": 2.01, "screened hybrid": 2.23, "r²SCAN+rVV10": 1.75, "rev-vdW-DF2": 1.66, "r²SCAN+rVV10 with spin–orbit coupling": 1.6}}, {"transition": "(0/-1)", "from_the_vacuum_eV": {"HSE06": -4.43, "screened hybrid": -4.45, "r²SCAN+rVV10": -4.47, "rev-vdW-DF2": -4.55, "r²SCAN+rVV10 with spin–orbit coupling": -4.42}, "above_the_valence_band_eV": {"HSE06": 1.05, "screened hybrid": 1.32, "r²SCAN+rVV10": 0.88, "rev-vdW-DF2": 0.77, "r²SCAN+rVV10 with spin–orbit coupling": 0.67}, "below_the_conduction_band_eV": {"HSE06": 1.03, "screened hybrid": 1.26, "r²SCAN+rVV10": 0.83, "rev-vdW-DF2": 0.83, "r²SCAN+rVV10 with spin–orbit coupling": 0.75}}, {"transition": "(-1/-2)", "from_the_vacuum_eV": {"HSE06": -3.22, "screened hybrid": -3.23, "r²SCAN+rVV10": -3.24, "rev-vdW-DF2": -3.32, "r²SCAN+rVV10 with spin–orbit coupling": -3.22}, "above_the_valence_band_eV": {"HSE06": 2.25, "screened hybrid": 2.53, "r²SCAN+rVV10": 2.11, "rev-vdW-DF2": 2.0, "r²SCAN+rVV10 with spin–orbit coupling": 1.87}, "below_the_conduction_band_eV": {"HSE06": -0.18, "screened hybrid": 0.04, "r²SCAN+rVV10": -0.41, "rev-vdW-DF2": -0.4, "r²SCAN+rVV10 with spin–orbit coupling": -0.46}}], "agreement_of_the_methods": "HSE06, r²SCAN+rVV10 and rev-vdW-DF2 agree on the sign of the formation energy from the elements, and span 0.99 eV, or 30% of the largest. HSE06, screened hybrid, r²SCAN+rVV10 and rev-vdW-DF2 agree on its charge at mid-gap, though a level lies close to there. From the vacuum, the 4 functionals' (+1/0) levels span 0.04 eV, or 2% of HSE06's gap. From the vacuum, the 4 functionals' (0/-1) levels span 0.12 eV, or 6% of HSE06's gap. From the vacuum, the 4 functionals' (-1/-2) levels span 0.10 eV, or 5% of HSE06's gap.", "states": [{"charge": 1, "method": "HSE06", "net_spin_μB": 0, "structure": "One Sb lies 0.08 Å along the normal and 0.36 Å sideways from a site of W, with 1 O at 2.25 Å, 5 Se at 2.62, 2.68, 2.70, 2.86 and 2.92 Å and 4 W at 3.00, 3.11, 3.32 and 3.54 Å. One O lies 0.70 Å inwards and 0.35 Å sideways from a site of Se, with 2 W at 1.96 and 2.09 Å and 1 Sb at 2.25 Å. The two sites are 2.52 Å apart. The Sb and the O are 2.25 Å apart.", "Bader_charges_e": ["Sb +1.15", "O -1.17"], "one_electron_levels_in_the_gap_eV": {"HSE06": ["0.62: empty, 65% on W, 32% on Se", "1.24: empty, 51% on Se, 38% on W, 6% on Sb, 5% on O", "1.78: empty, 72% on W, 26% on Se"], "r²SCAN+rVV10 with spin–orbit coupling": ["0.20 (×2): empty", "0.70 (×2): empty", "1.18 (×2): empty"]}, "charge_correction_eV": 0.72, "nearest_atoms": ["Sb -0.17 -0.99 -0.15", "O 0.17 0.99 0.86", "W 1.63 1.80 -0.17", "W -1.51 1.68 -0.16", "Se 1.83 -2.23 1.58", "Se -1.72 -2.36 -1.75", "Se -1.68 -2.31 1.62", "Se 1.88 -2.30 -1.65", "Se 0.11 0.94 -2.01", "Se 1.70 3.55 1.60", "Se -1.52 3.49 1.58", "W -3.27 -1.22 -0.06", "Se 3.22 0.65 1.53", "Se -3.10 0.69 1.58", "W 1.88 -4.17 0.00", "W -1.69 -4.18 -0.01", "W 3.53 -1.34 -0.03", "W 0.10 4.50 -0.10", "Se -3.22 0.68 -1.74"], "next_states_found": [{"higher_by_eV": {"HSE06": 0.02}, "net_spin_μB": 2, "structure": "One Sb lies 0.08 Å along the normal and 0.16 Å sideways from a site of W, with 1 O at 2.26 Å, 5 Se at 2.67 (×2) and 2.72 (×3) Å and 6 W at 3.25 (×2), 3.42 (×2) and 3.54 (×2) Å. One O lies 0.72 Å inwards and 0.29 Å sideways from a site of Se, with 2 W at 2.03 Å and 1 Sb at 2.26 Å. The two sites are 2.52 Å apart. The Sb and the O are 2.27 Å apart."}, {"higher_by_eV": {"HSE06": 0.04}, "net_spin_μB": 0, "structure": "One Sb lies 0.08 Å along the normal and 0.16 Å sideways from a site of W, with 1 O at 2.26 Å, 5 Se at 2.67 (×2) and 2.72 (×3) Å and 6 W at 3.24 (×2), 3.42 (×2) and 3.55 (×2) Å. One O lies 0.72 Å inwards and 0.29 Å sideways from a site of Se, with 2 W at 2.03 Å and 1 Sb at 2.26 Å. The two sites are 2.52 Å apart. The Sb and the O are 2.25 Å apart. Its moments are opposed (a broken-symmetry state), so this isn't a true gap between multiplets."}]}, {"charge": 0, "method": "HSE06", "net_spin_μB": 1, "structure": "One Sb lies 0.06 Å along the normal and 0.33 Å sideways from a site of W, with 1 O at 2.21 Å, 5 Se at 2.64, 2.69 (×2), 2.81 and 2.85 Å and 4 W at 3.01, 3.15, 3.29 and 3.54 Å. One O lies 0.70 Å inwards and 0.30 Å sideways from a site of Se, with 2 W at 1.99 and 2.08 Å and 1 Sb at 2.21 Å. The two sites are 2.52 Å apart. The Sb and the O are 2.21 Å apart.", "largest_moments_μB": ["W 0.38", "W 0.24", "W 0.19", "W 0.06"], "Bader_charges_e": ["Sb +1.22", "O -1.18"], "one_electron_levels_in_the_gap_eV": {"HSE06": ["0.07: up, filled, 64% on W, 32% on Se", "0.21: up, filled, 67% on W, 30% on Se", "1.23: up, empty, 56% on Se, 32% on W, 8% on Sb, 5% on O", "1.78: up, empty, 72% on W, 26% on Se", "0.09: down, filled, 62% on W, 32% on Se, 6% on Sb", "0.93: down, empty, 61% on W, 34% on Se", "1.43: down, empty, 48% on Se, 42% on W, 5% on O, 5% on Sb"], "r²SCAN+rVV10 with spin–orbit coupling": ["0.11: filled", "0.39: empty", "0.71: empty", "0.83: empty", "1.22: empty"]}, "nearest_atoms": ["Sb -0.14 -0.97 -0.14", "O 0.14 0.97 0.87", "W 1.64 1.79 -0.17", "W -1.51 1.71 -0.16", "Se 1.80 -2.19 1.57", "Se -1.69 -2.27 1.62", "Se 1.85 -2.26 -1.66", "Se -1.73 -2.33 -1.75", "Se 0.11 0.95 -2.01", "Se 1.69 3.56 1.60", "Se -1.52 3.52 1.58", "Se 3.23 0.70 1.54", "W -3.29 -1.20 -0.06", "Se -3.10 0.71 1.57", "W 1.84 -4.13 0.00", "W 3.50 -1.27 -0.04", "W -1.68 -4.16 -0.01", "W 0.09 4.52 -0.09", "Se -3.22 0.71 -1.74"]}, {"charge": -1, "method": "HSE06", "net_spin_μB": 0, "structure": "One Sb lies 0.07 Å along the normal and 0.30 Å sideways from a site of W, with 1 O at 2.20 Å, 5 Se at 2.64, 2.67, 2.69, 2.77 and 2.79 Å and 4 W at 3.04, 3.18, 3.30 and 3.50 Å. One O lies 0.71 Å inwards and 0.26 Å sideways from a site of Se, with 2 W at 2.01 and 2.08 Å and 1 Sb at 2.20 Å. The two sites are 2.52 Å apart. The Sb and the O are 2.20 Å apart.", "Bader_charges_e": ["Sb +1.28", "O -1.18"], "one_electron_levels_in_the_gap_eV": {"HSE06": ["0.09: filled, 55% on W, 36% on Se, 7% on Sb", "0.24: filled, 60% on W, 33% on Se, 5% on Sb", "0.50: filled, 65% on W, 32% on Se", "1.41: empty, 54% on Se, 34% on W, 7% on Sb, 5% on O"], "r²SCAN+rVV10 with spin–orbit coupling": ["0.29 (×2): filled", "0.87 (×2): empty"]}, "charge_correction_eV": 0.74, "nearest_atoms": ["Sb -0.14 -0.97 -0.14", "O 0.14 0.97 0.85", "W 1.66 1.80 -0.17", "W -1.49 1.75 -0.16", "Se 1.78 -2.10 1.54", "Se 1.83 -2.18 -1.66", "Se -1.72 -2.22 1.62", "Se -1.76 -2.29 -1.76", "Se 0.11 0.96 -2.00", "Se 1.70 3.58 1.59", "Se -1.52 3.55 1.58", "Se 3.25 0.75 1.54", "Se -3.09 0.75 1.56", "W -3.31 -1.17 -0.07", "W 1.80 -4.07 -0.01", "W 3.48 -1.20 -0.06", "W -1.66 -4.12 -0.02", "W 0.08 4.55 -0.09", "Se -3.21 0.74 -1.73"], "next_states_found": [{"higher_by_eV": {"HSE06": 0.32}, "net_spin_μB": 2, "structure": "One Sb lies 0.05 Å along the normal and 0.26 Å sideways from a site of W, with 1 O at 2.29 Å, 5 Se at 2.66, 2.71, 2.73, 2.82 and 2.88 Å and 5 W at 3.08, 3.19, 3.27, 3.50 and 3.57 Å. One O lies 0.67 Å inwards and 0.35 Å sideways from a site of Se, with 2 W at 1.99 and 2.04 Å and 1 Sb at 2.29 Å. The two sites are 2.52 Å apart. The Sb and the O are 2.28 Å apart."}]}, {"charge": -2, "method": "HSE06", "net_spin_μB": 1, "structure": "One Sb lies 0.05 Å along the normal and 0.21 Å sideways from a site of W, with 1 O at 2.25 Å, 5 Se at 2.69, 2.71, 2.73, 2.76 and 2.79 Å and 6 W at 3.12, 3.23, 3.28, 3.49, 3.51 and 3.59 Å. One O lies 0.68 Å inwards and 0.29 Å sideways from a site of Se, with 2 W at 2.02 and 2.04 Å and 1 Sb at 2.25 Å. The two sites are 2.52 Å apart. The Sb and the O are 2.24 Å apart.", "largest_moments_μB": ["W 0.20", "W 0.14", "Se 0.12", "Se 0.11", "Se 0.09", "Se 0.08", "Sb 0.06"], "Bader_charges_e": ["Sb +1.26", "O -1.19"], "one_electron_levels_in_the_gap_eV": {"HSE06": ["0.18: up, filled, 56% on W, 36% on Se, 6% on Sb", "0.44: up, filled, 58% on W, 36% on Se", "0.54: up, filled, 62% on W, 32% on Se", "1.02: up, filled, 56% on Se, 32% on W, 7% on Sb, 5% on O", "0.32: down, filled, 52% on W, 37% on Se, 9% on Sb", "0.55: down, filled, 57% on W, 37% on Se", "0.67: down, filled, 63% on W, 32% on Se", "1.60: down, empty, 56% on Se, 34% on W, 7% on Sb"], "r²SCAN+rVV10 with spin–orbit coupling": ["0.08: filled", "0.18: filled", "0.26: filled", "0.38: filled", "0.47: filled", "0.78: filled", "1.04: empty"]}, "charge_correction_eV": 3.01, "nearest_atoms": ["Sb -0.06 -1.00 -0.12", "O 0.06 1.00 0.89", "W 1.61 1.76 -0.15", "W -1.53 1.75 -0.15", "Se 1.79 -2.17 1.62", "Se -1.74 -2.21 1.66", "Se 1.83 -2.23 -1.72", "Se -1.78 -2.26 -1.77", "Se 0.05 0.94 -2.02", "Se 1.65 3.56 1.59", "Se -1.56 3.56 1.59", "Se 3.21 0.74 1.56", "Se -3.13 0.74 1.56", "W -3.34 -1.19 -0.05", "W 1.76 -4.09 -0.01", "W 3.42 -1.19 -0.05", "W -1.69 -4.11 -0.01", "W 0.04 4.55 -0.09"]}], "run_times": ["r²SCAN+rVV10 single point in our DFT code (48 atoms): 18 s on 4 vCPUs (AMD EPYC).", "r²SCAN+rVV10 rough relaxations of the search, up to eight in turn, in our DFT code, 17 runs (48 atoms): 81 to 2,330 s each on 4 vCPUs (AMD EPYC 9755).", "relaxations with a learned potential, and not DFT (48 atoms): 6 s on one shared H100.", "r²SCAN+rVV10 single point in our DFT code, 6 runs (108 atoms): 47 to 189 s each on 16 vCPUs (AMD EPYC, AMD EPYC 9755, Intel Xeon 6975P-C).", "r²SCAN+rVV10 relaxation in our DFT code, 9 runs (108 atoms): 148 to 385 s each on 16 vCPUs (AMD EPYC 9755, Intel Xeon 6975P-C).", "HSE06 single point in our DFT code (108 atoms): 17 s on one H200.", "HSE06 relaxation in our DFT code, 8 runs (108 atoms): 16 to 34 s each on one H100.", "HSE06 search for a lower electronic state in our DFT code, 4 runs (108 atoms): 66 to 87 s each on one H100.", "r²SCAN+rVV10 search for a lower electronic state in our DFT code, 4 runs (108 atoms): 601 to 947 s each on 16 vCPUs (AMD EPYC 9755).", "screened hybrid single point in our DFT code (108 atoms): 36 s on one H200.", "screened hybrid single point with a search for a lower electronic state in our DFT code, 4 runs (108 atoms): 55 to 165 s each on one H100.", "rev-vdW-DF2 single point in our DFT code (108 atoms): 42 s on 16 vCPUs (AMD EPYC).", "rev-vdW-DF2 relaxation with a search for a lower electronic state in our DFT code, 4 runs (108 atoms): 144 to 630 s each on 16 vCPUs (AMD EPYC 9755, Intel Xeon 6975P-C).", "r²SCAN+rVV10 spin–orbit single point in our DFT code (108 atoms): 15 s on one H200.", "r²SCAN+rVV10 spin–orbit single point with a search for a lower electronic state in our DFT code, 4 runs (108 atoms): 23 to 68 s each on one H100."]}